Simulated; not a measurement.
{"formula": "MgGa2Se4", "space_group": "P-42m", "property": "band gap", "method": {"name": "HSE06, without phonons or spin–orbit coupling, but for the values that name the coupling", "program": "dft", "known_error": "In our tests on 150 semiconductors to which it gave 1 to 4 eV, HSE06 missed the measured gap by 0.3 eV on average, and was up to about 1 eV too narrow in ionic ones."}, "notes": ["HSE06's band edges were sought on its k-mesh, at points where the ground state's bands lie at or near their edges, and where its own levels pointed to a narrower gap. So a place that symmetry doesn't fix is usually taken from those bands, and is only rough.", "In our tests on 16 gaps under 4 eV, HSE06 with the coupling was 0.2 eV narrower than measured on average, and it can be 1 eV narrower in an ionic crystal.", "Coordinates of k are in the reciprocal axes of the conventional cell."], "caution": "The crystal's structure or ground state is in some doubt; see the notes after the results.", "structure": {"cell": {"a": 5.461, "c": 5.86}, "sites": [["Mg", "1a", 0, 0, 0], ["Ga", "2f", 0.5, 0, 0.5], ["Se", "4n", 0.2702, 0.2702, 0.2508]], "relaxed_in": "r²SCAN+rVV10", "starting_structure": "a calculated one from the Alexandria database"}, "values": {"band_gap_eV": 2.29, "gap_type": "indirect, but nearly direct", "valence_top_at": "near k = (0.22, 0.22, 0)", "conduction_bottom_at": "Γ", "least_direct_gap_eV": 2.31, "least_direct_gap_at": "Γ", "band_gap_with_spin_orbit_eV": 2.21}, "measured": ["Measured on MgGa2Se4 (defect chalcopyrite-like, tetragonal, I-4): band gap 2.96 eV (powder, 300 K, UV-Vis-NIR diffuse reflectance)."], "ground_state": {"method": "r²SCAN+rVV10", "program": "dft", "energy_above_hull_meV_per_atom": 17, "band_gap_eV": 1.76, "magnetic_order": "none"}, "notes_on_the_results": {"notes": ["The gap with spin–orbit coupling is HSE06's, less the 0.08 eV that the coupling takes from the gap in r²SCAN on this structure.", "The remaining notes are on the crystal's structure and ground state.", "The crystal lies 17 meV per atom above another structure of this formula, one built by analogy with a form of ZnGa₂Se₄, in space group I-4."]}, "run_times": {"this_property": ["HSE06 single point with band energies (7 atoms, 54 k-points, bands at 4 k-points): 12 s on 16 vCPUs (AMD EPYC).", "r²SCAN single point, 2 runs (7 atoms): 7 s (54 k-points) and 11 s (250 k-points) on 4 vCPUs (AMD EPYC).", "r²SCAN single point with band energies, 3 runs (7 atoms, 54 k-points): from 6 s (bands at 20 k-points) to 11 s (bands at 43 k-points) on 4 vCPUs (AMD EPYC), summing to 24 s.", "r²SCAN+SOC single point with band energies (7 atoms, 54 k-points, with a search for the band edges over many further k-points): 16 s on 16 vCPUs (AMD EPYC).", "Together these used 10 vCPU-minutes.", "Of these, the runs added for a study of the band edges with spin–orbit coupling (methods run: r²SCAN, r²SCAN+SOC) used 7.1 vCPU-minutes.", "A calculation may also rest on runs that weren't added for it."]}}